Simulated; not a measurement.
{"formula": "Co3Ni3Cu", "space_group": "P6_3/m", "property": "plasma frequency and Fermi velocity", "method": {"name": "r²SCAN", "program": "The DFT code and BoltzTraP2 26.3.1", "known_error": "In our tests on 28 metals, its plasma frequencies missed the measured ones by 13% in the median and were mostly too high, most of all in the magnets Fe and FeSn, at 1.7 and 2.6 times the measured."}, "notes": ["BoltzTraP2 interpolated the bands from 8844 irreducible k-points. The sums over the Fermi surface are at 300 K, without spin–orbit coupling. The plasma frequency is Drude's, unscreened. All electrons are taken to have one mean free path λ, which isn't calculated. Correlations that make electrons heavier are left out.", "These are the figures of the magnetic order that is given, and can change much with that order.", "The remaining notes are on the crystal's structure and ground state.", "r²SCAN puts the magnetic metals Cr, Fe and Co too low in energy beside many of their compounds, so one that has been made can seem unstable, most of all where that element is among its competing phases.", "r²SCAN can give a metal moments that are too large, or that the real one lacks, and can choose the wrong order."], "values": {"plasma_frequency_eV": 6.08, "rms_fermi_velocity_1e5_m_per_s": 4.13, "resistivity_times_mean_free_path_1e-16_ohm_m2": 9.2, "lowest_plasma_frequency_eV": 5.99, "highest_plasma_frequency_eV": 6.27, "resistivity_times_mean_free_path_along_best_axis_1e-16_ohm_m2": 7.25, "resistivity_times_mean_free_path_along_worst_axis_1e-16_ohm_m2": 10.6, "spin_polarisation_of_current_percent": 86}, "structure": {"cell": {"a": 6.566, "c": 4.031}, "sites": [["Co", "6h", 0.4792, 0.0966, 0.25], ["Ni", "6h", 0.0488, 0.8129, 0.25], ["Cu", "2c", "1/3", "2/3", 0.25]], "relaxed_in": "r²SCAN", "starting_structure": "a calculated one from the Alexandria database"}, "ground_state": {"method": "r²SCAN", "program": "dft", "energy_above_hull_meV_per_atom": 84, "magnetic_order": "ferromagnetic"}, "notes_on_the_results": {"notes": ["The plasma frequency is 5.99 eV in the ab plane and 6.27 along c, with a root mean square of 6.08.", "The resistivity times λ is 10.6 × 10⁻¹⁶ Ω m² in the ab plane and 7.25 along c, with a harmonic mean of 9.20.", "The mean plasma frequency is 5.87 eV for the majority spin and 1.60 eV for the minority spin, which add in squares. In these sums the two spins have 0.14 and 0.75 states per eV and atom, with root-mean-square velocities of 10.1 and 1.18 × 10⁵ m/s. With one relaxation time, the current's spin polarisation is 86%, in favour of the majority spin."]}, "run_times": {"this_property": ["r²SCAN single point with band energies, 65 runs (14 atoms, 768 k-points, spin-polarised): from 35 s (bands at 63 k-points) to 99 s (bands at 260 k-points) on 16 vCPUs (Intel Xeon), summing to 72 min.", "BoltzTraP2, band interpolation and Boltzmann transport, 5 runs (14 atoms): from 53 s (28 bands, 408 irreducible k-points) to 2.0 min (29 bands, 2,990 irreducible k-points) on 4 vCPUs (Intel Xeon), summing to 6.2 min.", "BoltzTraP2, band interpolation and Boltzmann transport (14 atoms, 29 bands, 8,844 irreducible k-points): 6.2 min on 32 vCPUs (AMD EPYC).", "Together these used 23 vCPU-hours."]}}